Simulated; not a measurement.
{"formula": "Ca3Pd", "space_group": "Cmcm", "property": "Bader charges", "method": {"name": "r²SCAN, with Bader's analysis of the density", "program": "our DFT code", "known_error": "In our tests on over 100 crystals, our DFT code's and VASP's mean charges of an element differed by 0.01 e in the median, and by about 0.3 e at most, in perchlorates, where our DFT code's match a calculation with all the electrons."}, "notes": ["Sites are numbered by element in the order of the structure's list, and are given only where an element's atoms differ by 0.05 e or more.", "A Bader charge is not an oxidation state: in a salt it's usually smaller, and in an alloy it also counts how the atoms share the space.", "Our own script averages the atoms' charges, and gives any maximum of the density on a bond between two like atoms of a non-metal or metalloid to those atoms.", "Electrons between the atoms, as in an electride, count as an atom's unless the density has a maximum there."], "caution": "The crystal's structure or ground state is in some doubt; see the notes after the results.", "values": {"mean_charges_e": {"Ca": 0.97, "Pd": -2.9}, "charges_of_unlike_sites_e": {"Ca1": 1.05, "Ca2": 0.92}, "mean_basin_volumes_Å3": {"Ca": 23.7, "Pd": 55.7}}, "structure": {"cell": {"a": 4.058, "b": 12.953, "c": 9.639}, "sites": [["Ca", "4c", 0, 0.0812, 0.25], ["Ca", "8f", 0, 0.3528, 0.0676], ["Pd", "4c", 0, 0.7459, 0.25]], "relaxed_in": "r²SCAN", "starting_structure": "a calculated one from the Alexandria database"}, "ground_state": {"method": "r²SCAN", "program": "our DFT code", "energy_above_hull_meV_per_atom": 7, "magnetic_order": "none"}, "notes_on_the_results": {"notes": ["The remaining notes are on the crystal's structure and ground state.", "Another structure of this formula, one from the Materials Project in space group Pnma, lies 7 meV per atom below the crystal."]}, "run_times": {"this_property": ["Our DFT code, r²SCAN single point with Bader charges (8 atoms, 400 k-points): 32 s on 4 vCPUs (AMD EPYC)."]}}